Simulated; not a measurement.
{"formula": "Pd3Au12Zn", "space_group": "P4/mmm", "property": "plasma frequency and Fermi velocity", "method": {"name": "r²SCAN", "program": "The DFT code and BoltzTraP2 26.3.1", "known_error": "In our tests on 28 metals, its plasma frequencies missed the measured ones by 13% in the median and were mostly too high, most of all in the magnets Fe and FeSn, at 1.7 and 2.6 times the measured."}, "notes": ["BoltzTraP2 interpolated the bands from 3570 irreducible k-points. The sums over the Fermi surface are at 300 K, without spin–orbit coupling. The plasma frequency is Drude's, unscreened. All electrons are taken to have one mean free path λ, which isn't calculated. Correlations that make electrons heavier are left out."], "structure": {"cell": {"a": 4.086, "c": 16.071}, "sites": [["Pd", "1a", 0, 0, 0], ["Pd", "2g", 0, 0, 0.2512], ["Au", "1c", 0.5, 0.5, 0], ["Au", "1d", 0.5, 0.5, 0.5], ["Au", "2h", 0.5, 0.5, 0.2508], ["Au", "4i", 0, 0.5, 0.1255], ["Au", "4i", 0, 0.5, 0.377], ["Zn", "1b", 0, 0, 0.5]], "relaxed_in": "r²SCAN", "starting_structure": "a calculated one from the Alexandria database"}, "values": {"plasma_frequency_eV": 6.71, "rms_fermi_velocity_1e5_m_per_s": 9.37, "resistivity_times_mean_free_path_1e-16_ohm_m2": 11.0, "lowest_plasma_frequency_eV": 6.68, "highest_plasma_frequency_eV": 6.72, "resistivity_times_mean_free_path_along_best_axis_1e-16_ohm_m2": 10.9, "resistivity_times_mean_free_path_along_worst_axis_1e-16_ohm_m2": 11.2}, "ground_state": {"method": "r²SCAN", "program": "dft", "energy_above_hull_meV_per_atom": 27, "magnetic_order": "none"}, "notes_on_the_results": {"notes": ["The plasma frequency is 6.72 eV in the ab plane and 6.68 along c, with a root mean square of 6.71. On their own k-mesh, these sums have 0.33 states per eV and atom at the Fermi level.", "The resistivity times λ is 10.9 × 10⁻¹⁶ Ω m² in the ab plane and 11.2 along c, with a harmonic mean of 11.0."]}, "run_times": {"this_property": ["r²SCAN single point with band energies, 18 runs (16 atoms, 196 k-points): from 7 s (bands at 40 k-points) to 86 s (bands at 320 k-points) on 16 vCPUs, summing to 12 min.", "BoltzTraP2, band interpolation and Boltzmann transport, 5 runs (16 atoms): from 16 s (9 bands, 40 irreducible k-points) to 34 s (11 bands, 1,309 irreducible k-points) on 4 vCPUs (Intel Xeon), summing to 2.0 min.", "BoltzTraP2, band interpolation and Boltzmann transport (16 atoms, 11 bands, 3,570 irreducible k-points): 74 s on 32 vCPUs (AMD EPYC).", "Together these used 4.1 vCPU-hours."]}}